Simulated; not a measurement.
{"formula": "Na3Mg2SbO6", "space_group": "C2/m", "property": "effective masses", "method": {"name": "r²SCAN without spin–orbit coupling or phonons, as the bare bands' conductivity masses, averaged over each edge's carriers at 300 K", "program": "The DFT code and BoltzTraP2 26.3.1", "known_error": "We have no test on bands as narrow as its holes', whose masses depend strongly on the functional, and whose real carriers often hop as small polarons, while in our tests the electrons' masses of 12 semiconductors were 8% off HSE06's."}, "notes": ["A carrier's mass is the harmonic mean over directions.", "The distance to the next band is the least at one k-point, among the states within 0.1 eV of the edge.", "Coordinates of k are in the reciprocal axes of the conventional cell.", "The remaining notes are on the crystal's structure and ground state.", "The gap in r²SCAN is typically 20 to 30% too narrow, by our tests."], "values": {"electron_mass_mₑ": 0.42, "electron_masses_by_direction_mₑ": {"at 6° from the normal to the ab plane": 0.46, "across that direction": 0.4}, "electron_density_of_states_mass_mₑ": 0.41, "effective_density_of_conduction_states_at_300_K_per_cm3": 6.6e+18, "conduction_bottom_at": "Γ", "distance_to_the_next_conduction_band_eV": 3.78, "hole_mass_mₑ": 5.9, "hole_masses_by_direction_mₑ": {"at 9° from c": 4.3, "at 9° from the normal to the bc plane": 6.2, "along b": 8.5}, "hole_density_of_states_mass_mₑ": 13, "effective_density_of_valence_states_at_300_K_per_cm3": 1.2e+21, "valence_top_at": "near k = (0.37, 0.4, −0.14)", "distance_to_the_next_valence_band_eV": 0.01}, "structure": {"cell": {"a": 5.326, "b": 9.219, "c": 5.652, "beta": 108.37}, "sites": [["Na", "2a", 0, 0, 0], ["Na", "4g", 0, 0.328, 0], ["Mg", "4h", 0, 0.1663, 0.5], ["Sb", "2d", 0, 0.5, 0.5], ["O", "4i", 0.2512, 0, 0.7028], ["O", "8j", 0.2265, 0.3413, 0.7038]], "relaxed_in": "r²SCAN", "starting_structure": "a calculated one, made by putting other elements into a structure from the Materials Project or the Crystallography Open Database and relaxing it with the learned potential PET-OMat"}, "ground_state": {"method": "r²SCAN", "program": "dft", "energy_above_hull_meV_per_atom": 0, "magnetic_order": "none"}, "run_times": {"this_property": ["r²SCAN single point with band energies, 5 runs (12 atoms, 84 k-points): from 7 s (bands at 129 k-points) to 14 s (bands at 301 k-points) on 16 vCPUs, summing to 47 s.", "r²SCAN single point with band energies (12 atoms, 84 k-points, bands at 1 k-point): 10 s on 4 vCPUs (Intel Xeon).", "BoltzTraP2, band interpolation and Boltzmann transport (12 atoms, 6 bands, 553 irreducible k-points): 10 s on 4 vCPUs (AMD EPYC).", "Together these used 14 vCPU-minutes."]}}